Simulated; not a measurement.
{"material": "GaN with B on 8.33% of the cation sites, as a (0001) film at -3% biaxial strain", "wanted": "its permittivity, stiffness and piezoelectric constants", "series": ["GaN with 4 X on cation sites, in a cell of 48 formula units, as a film at -3% strain: the element X changes", "Wurtzites with 4 B on cation sites, in a cell of 48 formula units, as a film at -3% strain: the host changes", "GaN with n B on cation sites, in a cell of 48 formula units, as a film at -3% strain: the number n changes", "GaN with 4 B on cation sites, in a cell of 48 formula units, as a film: the strain changes"], "method": "Plane-wave PAW DFT in our DFT code, at 0 K, in a neutral periodic cell of 48 formula units, Ga44B4N48, with a smooth cutoff centred at 570 eV (510 in HSE06). Structures were searched with the learned potential PET-MAD, and relaxed on the forces of r²SCAN+rVV10. The cations are in one fixed quasi-random arrangement. The film is a bulk cell with no surfaces, whose plane is held at this strain from the same composition's stress-free wurtzite phase (positive is tensile). Its height is free. Values in r²SCAN, PBEsol and LDA are each relaxed again in that functional, on its own lattice. Gaps are between the last filled and the first empty level on four k-points that include Γ, after a search for lower electronic states, and HSE06's are on the r²SCAN+rVV10 structures. Optical permittivities and Born charges are by perturbation theory, on k-points that our DFT code refines. The ions' harmonic response, the stiffness and the Berry phases are by finite differences on a shifted 2×2×2 k-mesh.", "definitions": "Permittivities are relative and at fixed strain, stiffnesses are at fixed field, and piezoelectric constants are the proper ones. All are those of one domain, with no part from moving walls, hopping defects or a change of phase. Axis 3 is c, from a cation to the anion that it bonds along c, and the tensors are averaged about it. d33f = e33/C33 and e31f = e31 − e33·C13/C33 are a clamped film's, kt² = e33²/(e33² + ε₀·ε33·C33), and the sound speed is the longitudinal one at open circuit. Stiffnesses are the slopes of the stress in the strained state, and C13 is that of σ3. The effective polar frequency is that at which one vibration with all the Born charges' strength would give the ions' part of the permittivity. The shifts are means along axis 3, for a field or a strain along it, and linearity is tested only there. Coordinations are Hoppe's effective ones.", "known_errors": ["Mean errors of r²SCAN+rVV10 against measurements at room temperature, with marks that were set beforehand: undoped wurtzites' stiffness, 5% on 15 values (mark 10%); undoped wurtzites' piezoelectric constants, 17% on 6 values (mark 20%); undoped wurtzites' static permittivity, 8% on 5 values (mark 15%); d33 in wurtzite alloys other than AlScN, 57% on 4 values (mark 30%), which misses; their gain in d33, 37% on 6 changes with doping (mark 50%); wurtzites' optical permittivity, 12% on 11 values (mark 10%) and 37% on 5 changes with doping (mark 50%), which misses.", "For GaN alone, the sizes were off by these amounts: static permittivity +0 to +1% (2 values); stiffness −2 to +5% (5 values); optical permittivity +1% (1 value).", "Most alloys' measured values are films' or resonators', and laboratories differ by up to about half, so that error may not all be the method's. Strained films, GaN's piezoelectric constants and hosts other than AlN, GaN and ZnO weren't checked against measurements.", "Against denser k-meshes, in three alloys, the semilocal permittivities, stiffnesses and e33 moved by 0.2% at most, and the shears' e by under 2%.", "In 8 polar cells VASP, along our DFT code's patterns of shifts, differed on average by 12.6% in the ions' part of ε33, 1.2% in e33 and 0.3% in C33.", "In 12 nitride alloys, the standard deviation between two or three quasi-random arrangements was 0 to 8% in e33, 1 to 12% in d33f and 0 to 5% in ε33."], "doubts": ["Some of these results are doubtful; see the notes after them."], "phases": {"wurtzite": {"static_permittivity_33": {"r²SCAN+rVV10": 10.88, "r²SCAN": 11.09, "PBEsol": 11.25, "LDA": 10.73}, "static_permittivity_11": {"r²SCAN+rVV10": 8.95, "r²SCAN": 8.99, "PBEsol": 9.44, "LDA": 9.1}, "optical_permittivity_33": {"r²SCAN+rVV10": 5.63, "r²SCAN": 5.62, "PBEsol": 6.08, "LDA": 5.9}, "optical_permittivity_11": {"r²SCAN+rVV10": 5.17, "r²SCAN": 5.16, "PBEsol": 5.59, "LDA": 5.43}, "e33_C_per_m2": {"r²SCAN+rVV10": 0.06, "r²SCAN": -0.08, "PBEsol": 0.18, "LDA": 0.29}, "e31_C_per_m2": {"r²SCAN+rVV10": -0.71, "r²SCAN": -0.69, "PBEsol": -0.71, "LDA": -0.74}, "e15_C_per_m2": {"r²SCAN+rVV10": -0.46, "r²SCAN": -0.43, "PBEsol": -0.44, "LDA": -0.47}, "d33f_pm_per_V": {"r²SCAN+rVV10": 0.13, "r²SCAN": -0.18, "PBEsol": 0.4, "LDA": 0.59}, "e31f_C_per_m2": {"r²SCAN+rVV10": -0.72, "r²SCAN": -0.67, "PBEsol": -0.75, "LDA": -0.81}, "thickness_coupling_kt2_percent": {"r²SCAN+rVV10": 0.0, "r²SCAN": 0.0, "PBEsol": 0.1, "LDA": 0.2}, "C33_GPa": {"r²SCAN+rVV10": 467, "r²SCAN": 454, "PBEsol": 453, "LDA": 487}, "C11_GPa": {"r²SCAN+rVV10": 443, "r²SCAN": 441, "PBEsol": 419, "LDA": 445}, "C12_GPa": {"r²SCAN+rVV10": 189, "r²SCAN": 185, "PBEsol": 179, "LDA": 192}, "C13_GPa": {"r²SCAN+rVV10": 116, "r²SCAN": 112, "PBEsol": 111, "LDA": 120}, "C44_GPa": {"r²SCAN+rVV10": 98, "r²SCAN": 99, "PBEsol": 93, "LDA": 98}, "sound_speed_along_c_km_per_s": {"r²SCAN+rVV10": 8.57, "r²SCAN": 8.48, "PBEsol": 8.46, "LDA": 8.66}, "gap_eV": {"r²SCAN+rVV10": 2.64, "r²SCAN": 2.64, "PBEsol": 2.15, "LDA": 2.38, "HSE06": 3.58}, "lattice_constants_A": {"r²SCAN+rVV10": [3.031, 5.171], "r²SCAN": [3.038, 5.18], "PBEsol": [3.036, 5.179], "LDA": [3.008, 5.135]}, "what_explains_them_in_r²SCAN+rVV10": {"c_over_a": 1.706, "mean_u": 0.3697, "least_and_most_buckling_of_a_column_A": [0.61, 0.8], "volume_per_cation_site_A3": 20.57, "density_g_per_cm3": 6.362, "by_element": {"Ga": {"coordination": 4.0, "bond_A": 1.91, "bader_charge_e": 1.67, "born_charge_11_33_e": [2.58, 2.75], "shift_against_N_pm_per_MV_per_cm": 0.21, "shift_against_N_pm_per_percent_of_strain": 0.65}, "B": {"coordination": 3.8, "bond_A": 1.615, "bader_charge_e": 2.23, "born_charge_11_33_e": [2.32, 2.53], "shift_against_N_pm_per_MV_per_cm": 0.3, "shift_against_N_pm_per_percent_of_strain": -1.42}, "N": {"coordination": 3.7, "bond_A": 1.859, "bader_charge_e": -1.72, "born_charge_11_33_e": [-2.56, -2.73]}}, "mean_stress_in_the_plane_GPa": -15.9, "effective_polar_frequency_11_33_per_cm": [616, 559], "ions'_part_of_the_permittivity_33": {"linear": 5.25, "between fields of ±1 MV/cm": 5.25}, "with_the_ions_clamped": {"e33_C_per_m2": -0.98, "C33_GPa": 545}, "ions'_part_of_e33_C_per_m2": {"linear": 1.04, "between strains of ±0.5%": 1.03}}}}, "changes": {"from": "GaN with B on 8.33% of the cation sites, as a (0001) film at 0% biaxial strain", "the wurtzite phase's static permittivity along c": {"r²SCAN+rVV10": -0.04, "r²SCAN": 0.05, "PBEsol": -0.19, "LDA": -0.2, "methods_agree_on_the_sign": "too close to tell"}, "the wurtzite phase's e33, in C/m²": {"r²SCAN+rVV10": -0.54, "r²SCAN": -0.59, "PBEsol": -0.44, "LDA": -0.4, "methods_agree_on_the_sign": "yes"}, "the wurtzite phase's d33 with its plane clamped, in pm/V": {"r²SCAN+rVV10": -1.3, "r²SCAN": -1.43, "PBEsol": -1.15, "LDA": -1.02, "methods_agree_on_the_sign": "yes"}, "the wurtzite phase's thickness coupling kt², in %": {"r²SCAN+rVV10": -0.9, "r²SCAN": -0.7, "PBEsol": -0.8, "LDA": -0.9, "methods_agree_on_the_sign": "yes"}, "the wurtzite phase's C33, in GPa": {"r²SCAN+rVV10": 50, "r²SCAN": 44, "PBEsol": 56, "LDA": 61, "methods_agree_on_the_sign": "yes"}}, "r²SCAN+rVV10_structure_of_the_wurtzite_phase": {"cell_A": [[9.094, 0.0, 0.0], [0.0, 10.501, 0.0], [0.0, 0.0, 10.341]], "fractional_positions": {"Ga": "0.0008 0.9974 0.0014; 0.1686 0.2500 0.0012; 0.9980 0.1665 0.2505; 0.1729 0.4170 0.2559; 0.0068 0.0001 0.5018; 0.1746 0.2474 0.5009; 0.9995 0.1655 0.7529; 0.1757 0.4170 0.7438; 0.0016 0.4994 0.0015; 0.1696 0.7507 0.0009; 0.9959 0.6675 0.2510; 0.1718 0.9181 0.2582; 0.0089 0.5022 0.5020; 0.1763 0.7479 0.5025; 0.9989 0.6680 0.7528; 0.1735 0.9176 0.7437; 0.3344 0.0001 0.9995; 0.4980 0.2571 0.9922; 0.3385 0.1632 0.2551; 0.4991 0.4245 0.2536; 0.4926 0.2534 0.5053; 0.3367 0.1686 0.7439; 0.3363 0.4981 0.9910; 0.5014 0.7490 0.0061; 0.3387 0.6603 0.2553; 0.5004 0.9125 0.2571; 0.4966 0.7467 0.4938; 0.3398 0.6568 0.7445; 0.4959 0.9166 0.7436; 0.6639 0.0003 0.0006; 0.8326 0.2517 0.0023; 0.6646 0.1698 0.2505; 0.8291 0.4255 0.2523; 0.6583 0.0032 0.5017; 0.8337 0.2526 0.5017; 0.6629 0.1743 0.7517; 0.8264 0.4184 0.7506; 0.6591 0.5014 0.9988; 0.8282 0.7473 0.0073; 0.8277 0.9114 0.2527; 0.6557 0.5034 0.4982; 0.8284 0.7479 0.4947; 0.6608 0.6606 0.7501; 0.8293 0.9143 0.7507", "B": "0.3353 0.9991 0.4977; 0.4983 0.4177 0.7339; 0.3387 0.4953 0.4953; 0.6646 0.6665 0.2470", "N": "0.9989 0.9947 0.1886; 0.1699 0.2482 0.1887; 0.0023 0.1695 0.4351; 0.1934 0.4239 0.4467; 0.9990 0.9971 0.6862; 0.1653 0.2483 0.6841; 0.9995 0.1661 0.9383; 0.1663 0.4159 0.9300; 0.0038 0.4989 0.1879; 0.1705 0.7503 0.1893; 0.0041 0.6712 0.4352; 0.1925 0.9245 0.4463; 0.9998 0.5000 0.6867; 0.1705 0.7459 0.6866; 0.9987 0.6685 0.9393; 0.1685 0.9172 0.9304; 0.3373 0.9973 0.1832; 0.4997 0.2575 0.1820; 0.3366 0.1426 0.4441; 0.4757 0.4242 0.4402; 0.3359 0.0036 0.6586; 0.4995 0.2740 0.6913; 0.3338 0.1655 0.9300; 0.4990 0.4193 0.9042; 0.3336 0.4992 0.1761; 0.5204 0.7391 0.1973; 0.3343 0.6388 0.4449; 0.4764 0.9241 0.4443; 0.3552 0.4878 0.6700; 0.5013 0.7493 0.6783; 0.3356 0.6672 0.9318; 0.4988 0.9145 0.9312; 0.6639 0.0009 0.1870; 0.8317 0.2559 0.1871; 0.6621 0.1728 0.4362; 0.8327 0.4225 0.4383; 0.6641 0.0055 0.6862; 0.8340 0.2509 0.6859; 0.6659 0.1679 0.9360; 0.8304 0.4193 0.9370; 0.6633 0.5233 0.1923; 0.8091 0.7375 0.1954; 0.6634 0.6678 0.4092; 0.8315 0.9199 0.4375; 0.6429 0.4891 0.6873; 0.8279 0.7452 0.6813; 0.6650 0.6672 0.9329; 0.8317 0.9143 0.9373"}}, "notes_on_the_results": {"doubts": ["The methods disagree widely on the wurtzite phase's d33 with its plane clamped, in pm/V: from -0.18 to 0.59."]}, "run_times": ["one phase's search with PET-MAD, and its r²SCAN+rVV10 relaxations in our DFT code (96 atoms): 140 s on 4 vCPUs (AMD EPYC).", "one phase's search with PET-MAD, and its r²SCAN+rVV10 relaxations in our DFT code (96 atoms): 143 s on 8 vCPUs (Intel Xeon).", "one phase's r²SCAN+rVV10 relaxations in our DFT code as a clamped film, with starts and steps from PET-MAD (96 atoms): 105 s on 8 vCPUs (AMD EPYC).", "r²SCAN+rVV10 relaxations and responses to fields and strains, for 1 phase, in our DFT code (96 atoms): 117 s on one H200.", "the phases relaxed again in r²SCAN, in our DFT code, with steps from PET-MAD (96 atoms): 87 s on 8 vCPUs (AMD EPYC).", "r²SCAN relaxations and responses to fields and strains, for 1 phase, in our DFT code (96 atoms): 67 s on one H200.", "the phases relaxed again in PBEsol, in our DFT code, with steps from PET-MAD (96 atoms): 60 s on 8 vCPUs (AMD EPYC).", "PBEsol relaxations and responses to fields and strains, for 1 phase, in our DFT code (96 atoms): 72 s on one H200.", "the phases relaxed again in LDA, in our DFT code, with steps from PET-MAD (96 atoms): 107 s on 8 vCPUs (AMD EPYC).", "LDA relaxations and responses to fields and strains, for 1 phase, in our DFT code (96 atoms): 52 s on one H200.", "HSE06 single points in our DFT code, with a search for lower electronic states (96 atoms): 11 s on one H200."]}